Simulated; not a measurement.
{"material": "MoSeS on HfS₂", "family": "stacked monolayers of transition-metal dichalcogenides", "design": {"first": "HfS2", "second": "MoSeS"}, "what": "The band offsets of one monolayer on another. The barrier for an electron is the second sheet's conduction edge less the first's, and for a hole the first's valence edge less the second's. Where a sheet's two faces are of different elements, the one named last faces the other sheet. A polar sheet's free structure may be given either way up. No sheet's stability was tested. Structures are Cartesian, in Å.", "method": "Each free sheet is relaxed in r²SCAN+rVV10 within its structure type, after a rough relaxation in PBEsol. Its band edges against the vacuum are HSE06's, with r²SCAN's shift by spin–orbit coupling. A slightly strained common cell, relaxed in r²SCAN+rVV10, adds the dipole that joining makes. It stands for a twisted or incommensurate stack, on which the spacing and binding depend. The sheets' mixing of states and screening of each other are left out, as are excitons, and an alloy is one ordered cell. All is in VASP, without spin polarisation.", "check_against_measurements": {"summary": "Five measured barriers for electrons, all between dichalcogenides of Mo, W or Pt, were missed by 0.07 eV on average, and the difference between two that share a sheet by 0.13 eV, against 0.29 for predicting no change. Three are differences of excitons' energies that neglect their binding, so are probably too small (Baranowski 2017, Catanzaro 2023, Zhao 2024), one is converted from a valence offset (Li 2021, with Goryca 2019's gaps), and the only one from tunnelling spectra was missed by 0.26 eV (Zhang 2025). No polar sheet, no sheet of Zr, Hf or Pd, and no gap or binding energy was checked.", "properties": {"barrier for electrons": {"bar": "missed, with only five measured junctions and four independent changes, where it asks for six of each (their error in a change was 0.13 eV, against 0.29 for predicting none)", "least_change_taken_as_resolved": "0.3 eV"}}, "failed": {"barrier for holes": "an error in a change of 1.12 eV, against a bar of 0.35 and 1.07 for predicting no change, mostly through three doubtful measurements among nine"}}, "first": {"name": "HfS2", "formula": "HfS2", "structure_type": "octahedra, like CdI₂", "edges_against_the_facing_vacuum_eV": {"r2SCAN": {"valence": -6.692, "conduction": -5.065}, "HSE06": {"valence": -6.999, "conduction": -4.911}, "HSE06_with_spin_orbit_shift": {"valence": -6.925, "conduction": -4.918}}, "edges_in_this_cell's_zone": ["Γ", "M"], "gap_eV": 2.007, "least_direct_gap_eV": 2.883, "vacuum_rise_from_far_to_facing_side_eV": 0.0, "before_relaxing": {"symbols": ["S", "Hf", "S"], "cell": [[3.6465, 0.0, 0.0], [-1.82325, 3.157962, 0.0], [0.0, 0.0, 16.877623]], "positions": [[-0.0, 2.105308, 7.0], [0.0, 0.0, 8.438812], [1.82325, 1.052654, 9.877623]]}, "relaxed": {"symbols": ["S", "Hf", "S"], "cell": [[3.628752, 0.0, 0.0], [-1.814376, 3.142591, 0.0], [0.0, 0.0, 16.875097]], "positions": [[-0.0, 2.095061, 7.0], [-0.0, 0.0, 8.437548], [1.814376, 1.04753, 9.875097]]}}, "second": {"name": "MoSeS", "formula": "MoSeS", "structure_type": "trigonal prisms, like MoS₂", "edges_against_the_facing_vacuum_eV": {"r2SCAN": {"valence": -6.197, "conduction": -4.538}, "HSE06": {"valence": -6.444, "conduction": -4.41}, "HSE06_with_spin_orbit_shift": {"valence": -6.354, "conduction": -4.416}}, "edges_in_this_cell's_zone": ["K", "K"], "gap_eV": 1.938, "least_direct_gap_eV": 1.938, "vacuum_rise_from_far_to_facing_side_eV": 0.748, "before_relaxing": {"symbols": ["S", "Mo", "Se"], "cell": [[3.1571, 0.0, 0.0], [-1.57855, 2.734129, 0.0], [0.0, 0.0, 17.374148]], "positions": [[-0.0, 1.822753, 7.0], [0.0, 0.0, 8.576602], [-0.0, 1.822753, 10.374148]]}, "relaxed": {"symbols": ["S", "Mo", "Se"], "cell": [[3.239897, 0.0, 0.0], [-1.619949, 2.805833, 0.0], [0.0, 0.0, 17.215508]], "positions": [[-0.0, 1.870555, 7.0], [-0.0, 0.0, 8.522285], [-0.0, 1.870555, 10.215508]]}}, "alignment": "type II, with electrons in HfS₂ and holes in MoSeS, 1.43 eV apart", "barriers_from_first_into_second_eV": {"electron": 0.505, "hole": -0.573}, "stack": {"principal_strains": [[0.0156, 0.0156], [-0.0149, -0.0149]], "spacing_A": 3.333, "rigid_binding_meV_per_A2": 15.54, "rise_of_second_sheet_by_the_dipole_eV": 0.003, "before_relaxing": {"symbols": ["S", "Hf", "S", "S", "Hf", "S", "S", "Hf", "S", "S", "Mo", "Se", "S", "Mo", "Se", "S", "Mo", "Se", "S", "Mo", "Se"], "cell": [[6.38323, 0.0, 0.0], [-3.191615, 5.528039, 0.0], [0.0, 0.0, 23.492605]], "positions": [[2.127744, 3.685359, 7.0], [0.0, 3.685359, 8.437548], [1.063871, 1.84268, 9.875097], [2.127744, 0.0, 7.0], [0.0, 0.0, 8.437548], [-2.127743, 3.685359, 9.875097], [-1.063871, 1.84268, 7.0], [3.191615, 1.84268, 8.437548], [4.255486, -0.0, 9.875097], [0.31, 2.01268, 13.277097], [-1.285807, 2.93402, 14.799382], [0.31, 2.01268, 16.492605], [3.501615, 2.01268, 13.277097], [1.905808, 2.93402, 14.799382], [3.501615, 2.01268, 16.492605], [-1.285808, 4.776699, 13.277097], [0.31, 0.17, 14.799382], [-1.285808, 4.776699, 16.492605], [1.905807, 4.776699, 13.277097], [3.501615, 0.17, 14.799382], [1.905807, 4.776699, 16.492605]]}, "relaxed": {"symbols": ["S", "Hf", "S", "S", "Hf", "S", "S", "Hf", "S", "S", "Mo", "Se", "S", "Mo", "Se", "S", "Mo", "Se", "S", "Mo", "Se"], "cell": [[6.38323, 0.0, 0.0], [-3.191615, 5.528039, 0.0], [0.0, 0.0, 23.408229]], "positions": [[2.128018, 3.686493, 7.000648], [0.000222, 3.686196, 8.414999], [1.068532, 1.841346, 9.821475], [2.127908, -0.000915, 7.0], [0.000644, 4.8e-05, 8.415826], [-2.128215, 3.684935, 9.827073], [-1.063369, 1.843072, 7.000985], [3.191871, 1.842602, 8.414136], [4.252755, 0.002051, 9.825578], [0.303327, 2.013578, 13.163805], [-1.288114, 2.935542, 14.696846], [0.310037, 2.012924, 16.408229], [3.499468, 2.010608, 13.153514], [1.905542, 2.932696, 14.697006], [3.502235, 2.012561, 16.407559], [-1.284287, 4.779577, 13.156044], [0.31032, 0.169934, 14.697126], [-1.284665, 4.77733, 16.407672], [1.907525, 4.772679, 13.158915], [3.503045, 0.170002, 14.696151], [1.906891, 4.776413, 16.407833]]}}, "run_times": ["r²SCAN+rVV10 relaxation of a free sheet in VASP, on 9×9 k-points (3 atoms): 265 s on 16 vCPUs (Intel Xeon).", "r²SCAN and HSE06 bands of a free sheet in VASP, on 18×18 k-points, 2 runs (3 atoms): 206 to 279 s each on 16 vCPUs (Intel Xeon).", "r²SCAN bands of a free sheet with spin–orbit coupling in VASP, on 36×36 k-points, 2 runs (3 atoms): 435 to 525 s each on 16 vCPUs (AMD EPYC, Intel Xeon).", "r²SCAN+rVV10 relaxation of a free sheet in VASP, on 10×10 k-points (3 atoms): 259 s on 16 vCPUs (AMD EPYC).", "r²SCAN+rVV10 search for the stack's spacing in VASP, on 4×4 k-points (21 atoms): 753 s on 16 vCPUs (AMD EPYC).", "r²SCAN+rVV10 relaxation of the stack in VASP, on 4×4 k-points (21 atoms): 822 s on 16 vCPUs (AMD EPYC).", "r²SCAN+rVV10 energy and dipole of the stack in VASP, on 4×4 k-points (21 atoms): 351 s on 16 vCPUs (AMD EPYC).", "r²SCAN+rVV10 energy and dipole of the stack's lower sheet in VASP, on 4×4 k-points (9 atoms): 284 s on 16 vCPUs (AMD EPYC).", "r²SCAN+rVV10 energy and dipole of the stack's upper sheet in VASP, on 4×4 k-points (12 atoms): 245 s on 16 vCPUs (AMD EPYC)."]}